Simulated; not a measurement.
{"formula": "Pd8As2Se", "space_group": "C2/m", "property": "optical response and colour of a metal", "method": {"name": "r²SCAN", "program": "dft", "known_error": "In our tests on 21 metals, its reflectance near 633 nm missed the measured one by 4 percentage points in the median, but by 19 to 28 in copper, TiN and AuAl₂, and in an earlier test by 38 in VN."}, "notes": ["The spectrum is that of independent particles, without local fields or spin–orbit coupling. The free electrons' damping isn't calculated, but taken as 0.1 eV. The transitions between bands are smeared by 0.1 eV, and their lifetimes, which would smooth peaks and dips, are left out.", "A reflectance is a flat surface's at normal incidence, and the colour is that of its mirror reflection in daylight. They and ε are means over polarisations. The film is free-standing and has that mean ε, and the sunlight is AM1.5G. The sphere is far smaller than the wavelength, and a value for a range is a mean over photon energy.", "The lowest plasmon is taken as the first energy at which ε₁ rises through zero with an ε₂ under 2, or under 5 if that zero is sharp."], "structure": {"cell": {"a": 14.815, "b": 4.028, "c": 6.154, "beta": 109.95}, "sites": [["Pd", "4i", 0.0914, 0, 0.4609], ["Pd", "4i", 0.173, 0, 0.9626], ["Pd", "4i", 0.3006, 0, 0.6896], ["Pd", "4i", 0.4681, 0, 0.233], ["As", "4i", 0.318, 0, 0.312], ["Se", "2a", 0, 0, 0]], "relaxed_in": "r²SCAN", "starting_structure": "a calculated one from the Alexandria database"}, "values": {"unscreened_plasma_energy_of_free_electrons_eV": 3.79, "least_unscreened_plasma_energy_over_polarisations_eV": 3.08, "polarisation_of_plasmon_and_onset": "in the direction in which the crystal conducts best", "lowest_plasmon_eV": null, "interband_onset_eV": null, "reflectance_percent": {"450 nm": 48, "550 nm": 49, "633 nm": 53, "650 nm": 55}, "permittivity_at_633_nm": {"ε1": -2.8, "ε2": 15}, "interband_ε2": {"0.5 eV": 70, "0.75 eV": 51, "1 eV": 36, "1.25 eV": 30, "1.5 eV": 24, "2 eV": 14, "3 eV": 13, "5 eV": 5.9}, "plasmonic_quality_−ε1/ε2_at_633_nm": 0.19, "colour_CIELAB": {"L*": 76, "a*": 2, "b*": 1, "C*": 2}, "sunlight_absorbed_by_an_opaque_piece_percent": 41, "daylight_through_a_10_nm_film_percent": 29, "width_of_hyperbolic_range_eV": 0.0, "absorption_of_a_small_sphere_in_water_um2_per_um3": {"400 to 700 nm": 18, "700 to 1350 nm": 5.4}, "mean_interband_ε2_from_800_to_2500_nm": 40}, "ground_state": {"method": "r²SCAN", "program": "dft", "energy_above_hull_meV_per_atom": 46, "magnetic_order": "none"}, "notes_on_the_results": {"notes": ["The free electrons' plasma energy is 3.79 eV (4.3 at 5° from c, 3.9 along b and 3.1 nearly perpendicular to the bc plane). The plasmon is given for light polarised in the direction in which the crystal conducts best. That polarisation's ε₁ first rises through zero at 5.40 eV, but with an ε₂ of 5.4 that is too damped to count as a plasmon. That polarisation has no plasmon up to 24 eV.", "For light polarised in the direction in which the crystal conducts best, the ε₂ of the transitions between bands is already over 1 at 0.3 eV, the lowest energy that is looked at, so no onset is given.", "At 633 nm, depending on the polarisation, the reflectance runs from 52 to 55%, a contrast of 3 points.", "The absorption of a small sphere of it in water has no strong, clear peak between 0.5 and 5 eV, but rises to 75 μm² per μm³ by 5 eV. The sphere's plasmon needs ε₁ near −3.5 and a small ε₂.", "From 2.06 eV to 3.06 eV, ε₁ is negative for one polarisation and positive for another, and that is the widest of several such stretches. But to count as hyperbolic it has to be larger in size than ε₂ in both, and no such range is 0.05 eV wide. Within that stretch it comes nearest at 2.80 eV, where ε is −2.4 + 14i at 9° from a and 1.6 + 13i along b."]}, "run_times": {"this_property": ["r²SCAN single point with independent-particle optics (11 atoms, 384 k-points, 189 bands, k·p interpolation between the k-points): 82 s on 16 vCPUs (AMD EPYC)."]}}